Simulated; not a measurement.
{"formula": "RhIr", "space_group": "C2/m", "property": "electric field gradients and quadrupole couplings", "method": {"name": "r²SCAN", "program": "dft", "known_error": "These runs use's own PAW data, which differ from the ground state's."}, "notes": ["The gradients are for atoms at rest. Vzz is the tensor's principal value of largest size. A coupling is the size of eQVzz/h, for the isotope's tabulated quadrupole moment Q (Stone, IAEA, INDC(NDS)-0833, 2021).", "Spin–orbit coupling is left out, which can move the gradients at and beside Ir. In our tests it moved some heavy elements' by next to nothing, and Bi's in Bi₂Se₃ by over half."], "caution": "Some of these results are doubtful; see the notes after them.", "structure": {"cell": {"a": 9.953, "b": 2.715, "c": 4.7, "beta": 118.11}, "sites": [["Rh", "4i", 0.1233, 0, 0.4561], ["Ir", "4i", 0.3733, 0, 0.0392]], "relaxed_in": "r²SCAN", "starting_structure": "a calculated one from the Alexandria database"}, "values": {"sites": {"Rh": {"Vzz_1e21_V_per_m2": 0.97, "asymmetry": 0.41}, "Ir": {"Vzz_1e21_V_per_m2": 1.85, "asymmetry": 0.58, "Vzz_axis": "towards a neighbouring Rh", "isotope": "191Ir", "quadrupole_coupling_size_MHz": 36.4, "highest_NQR_line_MHz": 19.2}}}, "ground_state": {"method": "r²SCAN", "program": "dft", "energy_above_hull_meV_per_atom": 62, "magnetic_order": "none"}, "notes_on_the_results": {"notes": ["By Löwdin's projections in the DFT code, Ir's d orbitals hold 7.83 electrons, and dxy + dx²−y² − (dxz + dyz)/2 − dz² is −0.01, with z along the axis of Vzz. These counts move charge from anions to cations, so they compare only between sites with like neighbours, and to about 0.03 electron. A positive imbalance makes Vzz more positive, but uneven p orbitals, which aren't counted, often outweigh it.", "The gradient at Ir is less sure than the known error says.", "At Rh, a coarser mesh of k-points may change the gradient by up to a quarter, or by 0.04 × 10²¹ V/m² where it is small.", "The remaining notes are on the crystal's structure and ground state.", "Another structure of this formula, one from the Materials Project in space group R-3m, lies 60 meV per atom below the crystal."]}, "run_times": {"this_property": ["r²SCAN single point with electric field gradients (4 atoms, 18,432 k-points): 91 s on 16 vCPUs (Intel Xeon).", "r²SCAN single point with electric field gradients on a coarser k-mesh as a check (4 atoms, 7,500 k-points): 5.1 min on 4 vCPUs (Intel Xeon).", "r²SCAN single point (4 atoms, 3,840 k-points): 15 s on 16 vCPUs (AMD EPYC).", "Together these used 49 vCPU-minutes."]}}